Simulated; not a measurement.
{"formula": "MnNiRuGe", "space_group": "F-43m", "property": "magnetic ground state among collinear orders", "method": {"name": "r²SCAN", "program": "dft", "known_error": "On metals of V to Ni other than oxides and halides in our tests, it told rightly whether a magnet has a net moment or is an antiferromagnet in 82 of 96, made strong magnets' net moments 14% too large on average, and gave moments to 13 of 22 that have no magnetic order. Its competing phases and elements may have used any of our builds. Put on one zero, their energies agreed within 0.13 meV per atom in nine of ten, but about one magnetic run in fifty ended in another state."}, "notes": ["The moments are spins alone, and a site's is that within a sphere whose radius is about 0.4 of its atom's shortest bond.", "The polarisation is averaged over about 0.1 eV.", "Moments that are too large can reverse the polarisation's sign, as they do in iron.", "In our tests r²SCAN made most magnetic metals' net moments too large, a few by over half. A weak moment can be several times too large, and even a large one may not be real."], "caution": "Some of these results are doubtful; see the notes after them.", "values": {"magnetic_order": "ferromagnetic", "kind_of_order_is_decided_in_this_method": true, "net_moment_μB_per_formula_unit": 5.0, "magnetisation_T": 1.13, "site_moments_μB": {"Mn": 3.65, "Ni": 0.8, "Ru": 0.47}, "spin_polarisation_at_fermi_level_percent": 90, "list_of_orders": [{"order": "parallel spins", "energy_meV_per_magnetic_atom": 0}, {"order": "spins opposed in 2/3 of the Mn–Mn pairs at 4.18 Å and none at 5.91 Å", "energy_meV_per_magnetic_atom": 62}, {"order": "spins opposed in 2/3 of the Mn–Mn pairs at 4.18 Å and 1/3 at 5.91 Å", "energy_meV_per_magnetic_atom": 69}, {"order": "spins opposed in 1/3 of the Mn–Mn pairs at 4.18 Å and 1/3 at 5.91 Å", "energy_meV_per_magnetic_atom": 73}]}, "structure": {"cell": {"a": 5.91}, "sites": [["Mn", "4a", 0, 0, 0], ["Ni", "4c", 0.25, 0.25, 0.25], ["Ru", "4d", 0.75, 0.75, 0.75], ["Ge", "4b", 0.5, 0.5, 0.5]], "relaxed_in": "r²SCAN", "starting_structure": "a calculated one from the Open Quantum Materials Database"}, "ground_state": {"method": "r²SCAN", "program": "dft", "energy_above_hull_meV_per_atom": 44}, "notes_on_the_results": {"notes": ["By their coarse meshes of k-points, the list's energies can be several meV off.", "This is the lowest state found from six collinear starts. The list's distances and energies, per Mn or Ni atom, are from rougher runs with fewer k-points, on the structure relaxed from parallel spins. With the two compared states relaxed and with the full k-points, the best other state lies 7.1 meV per Mn or Ni atom higher. That state (spins opposed in 2/3 of the pairs at 4.18 Å and none at 5.91 Å) ends in a cell of another shape, which differs from this one by a strain of up to 12%, so the difference isn't a coupling of the spins alone. The list leaves out further states, from +85 up.", "A start with parallel spins that is relaxed from the best other state's structure reaches no clearly lower form.", "The minority spin has a gap of 0.10 eV, with the Fermi level within 0.05 eV of its upper edge."]}}